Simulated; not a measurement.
{"formula": "Rb2KCu2Br7", "space_group": "I4/mmm", "property": "relaxed structure and formation energy", "method": {"name": "r²SCAN+rVV10", "program": "dft"}, "notes": ["A learned potential took the relaxation's first steps, and DFT finished it. No distortion of lower symmetry was looked for, except any that an order of spins or orbitals brings, so the crystal may be unstable against one.", "The hull is built from a list of measured and predicted phases of these elements, in the same method. Most of those were relaxed by a learned potential and then loosely by DFT, which in a few left the potential's cell as it was.", "In our tests the cohesive energies of 22 transition metals missed by 0.4 eV per atom on average, and a compound carries its elements' errors in proportion.", "The states at the Fermi level are averaged over about 0.1 eV.", "A label such as Br1 counts that element's sites, in the structure's order.", "The formation energy is relative to bcc Rb, bcc K, fcc Cu and solid Br₂.", "Our list of phases has no other structure of this formula, so none was compared."], "caution": "Some of these results are doubtful; see the notes after them.", "structure": {"cell": {"a": 5.113, "c": 26.435}, "sites": [["Rb", "4e", 0, 0, 0.1798], ["K", "2a", 0, 0, 0], ["Cu", "4e", 0, 0, 0.404], ["Br", "2b", 0, 0, 0.5], ["Br", "4e", 0, 0, 0.3084], ["Br", "8g", 0, 0.5, 0.0907]], "relaxed_in": "r²SCAN+rVV10", "before_relaxation": {"source": "a calculated one from the Alexandria database", "space_group": "I4/mmm", "cell": {"a": 5.226, "c": 27.037}, "sites": [["Rb", "4e", 0, 0, 0.1794], ["K", "2a", 0, 0, 0], ["Cu", "4e", 0, 0, 0.4045], ["Br", "2b", 0, 0, 0.5], ["Br", "4e", 0, 0, 0.3103], ["Br", "8g", 0, 0.5, 0.0902]]}}, "values": {"formation_energy_eV_per_atom": -1.203, "energy_above_hull_meV_per_atom": 20, "cohesive_energy_eV_per_atom": 2.97, "band_gap_eV": 0.0, "states_at_fermi_level_per_eV_per_atom": 0.21, "unenhanced_sommerfeld_coefficient_mJ_per_K2_per_mol_of_atoms": 0.49, "density_g_per_cm3": 4.31, "volume_Å3_per_atom": 28.79, "magnetic_order": "none", "dimensions_of_bonding": 3, "is_polar": false, "nearest_neighbours_Å": {"Cu–Br": 2.53, "Rb–Br": 3.4, "K–Br": 3.5}, "neighbours": {"Rb": "9 Br (1 at 3.40, 4 at 3.48 and 4 at 3.63 Å)", "K": "12 Br (8 at 3.50 and 4 at 3.62 Å) [KBr₁₂ cuboctahedron]", "Cu": "6 Br (1 at 2.53, 1 at 2.54 and 4 at 2.56 Å) [CuBr₆ octahedron, angles 87 to 93°]", "Br1": "2 Cu at 2.54 Å (180° apart) and 4 K at 3.62 Å", "Br2": "1 Cu at 2.53 Å and 5 Rb (1 at 3.40 and 4 at 3.63 Å)", "Br3": "2 Cu at 2.56 Å (174° apart), 2 Rb at 3.48 Å and 2 K at 3.50 Å"}, "lowest_mixture_of_other_formulas": [{"formula": "RbCuBr3", "space_group": "I4/mcm", "share_of_atoms": 0.833, "formation_energy_eV_per_atom": -1.071, "structure_is_from": "OQMD"}, {"formula": "KBr", "space_group": "Fm-3m", "share_of_atoms": 0.167, "formation_energy_eV_per_atom": -1.979, "structure_is_from": "the Materials Project"}], "energy_above_that_mixture_meV_per_atom": 20}, "notes_on_the_results": {"notes": ["Through its 6 Br, Cu shares corners with 5 Cu (Cu–Br–Cu 174 to 180°). That count leaves out Rb and K.", "No lower state came from starting with parallel or opposed spins.", "By the formula's charges, there are holes on its Cu or its anions, which r²SCAN+rVV10 may spread too far. So the real crystal may have moments or a gap, as most other salts with such holes do in our calculations."], "on_the_method": {"known_error": "On compounds with a large volume per atom in our tests, it missed measured formation enthalpies by 0.06 eV per atom and volumes by 1.7% on average. Its competing phases and elements may have used any of our builds. Put on one zero, their energies agreed within 0.13 meV per atom in nine of ten, but about one magnetic run in fifty ended in another state."}}, "run_times": {"relaxation_and_ground_state": ["The learned potential PET-MAD, first guess at the structure, which DFT may not use (12 atoms): 12 s on 4 vCPUs (Intel Xeon).", "r²SCAN+rVV10 single point, 9 runs (12 atoms): from 16 s (64 k-points, light settings) to 38 s (256 k-points) on 4 vCPUs (Intel Xeon), summing to 4.3 min.", "r²SCAN+rVV10 single point, 8 runs (24 atoms, spin-polarised, light settings): from 8 s to 21 s (both of those: 32 k-points) on 16 vCPUs, summing to 2.0 min.", "r²SCAN+rVV10 relaxation (12 atoms, 100 k-points, 4 steps): 5 s on 16 vCPUs (AMD EPYC).", "r²SCAN+rVV10 single point with band energies (12 atoms, 128 k-points, bands at 91 k-points): 11 s on 16 vCPUs (Intel Xeon).", "Together these used 54 vCPU-minutes."]}}